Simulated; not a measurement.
{"formula": "CeNi4Al", "space_group": "Cmmm", "property": "Bader charges", "method": {"name": "r²SCAN, with Bader's analysis of the density", "program": "our DFT code", "known_error": "In our tests on over 100 crystals, our DFT code's and VASP's mean charges of an element differed by 0.01 e in the median, and by about 0.3 e at most, in perchlorates, where our DFT code's match a calculation with all the electrons."}, "notes": ["Sites are numbered by element in the order of the structure's list, and are given only where an element's atoms differ by 0.05 e or more.", "A Bader charge is not an oxidation state: in a salt it's usually smaller, and in an alloy it also counts how the atoms share the space.", "Our own script averages the atoms' charges, and gives any maximum of the density on a bond between two like atoms of a non-metal or metalloid to those atoms.", "Electrons between the atoms, as in an electride, count as an atom's unless the density has a maximum there.", "The remaining notes are on the crystal's structure and ground state.", "r²SCAN leaves the 4f electron of trivalent Ce at the Fermi level, which can make an insulator a metal. A partly filled 4f shell has several states in r²SCAN, and a calculation can end in one that is up to 0.1 eV per atom above the lowest."], "caution": "The crystal's structure or ground state is in some doubt; see the notes after the results.", "values": {"mean_charges_e": {"Ce": 1.41, "Ni": -0.78, "Al": 1.7}, "charges_of_unlike_sites_e": {"Ni1": -0.81, "Ni2": -0.74}, "mean_basin_volumes_Å3": {"Ce": 18.6, "Ni": 14.7, "Al": 7.1}}, "structure": {"cell": {"a": 5.024, "b": 8.282, "c": 4.048}, "sites": [["Ce", "2a", 0, 0, 0], ["Ni", "4f", 0.25, 0.25, 0.5], ["Ni", "4i", 0, 0.3281, 0], ["Al", "2c", 0.5, 0, 0.5]], "relaxed_in": "r²SCAN", "starting_structure": "a calculated one from the Materials Project"}, "ground_state": {"method": "r²SCAN", "program": "our DFT code", "energy_above_hull_meV_per_atom": 0, "magnetic_order": "ferromagnetic", "kind_of_order_is_decided_in_this_method": false}, "notes_on_the_results": {"notes": ["The remaining notes are on the crystal's structure and ground state.", "The magnetic order is undecided, since the lowest states are too close to rank with confidence. DFT often gives a metal weak moments that the real one lacks, so this one's may not be real."]}, "run_times": {"this_property": ["Our DFT code, r²SCAN single point with Bader charges (6 atoms, 1,008 k-points, spin-polarised): 4.5 min on 4 vCPUs (Intel Xeon)."]}}